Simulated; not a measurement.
{"fragment": "SiH2CH3", "formula": "SiCH5", "covered_by": "acac*, 5 in the cell, or 3.4 a nm²", "abbreviations": {"acac": "acetylacetonate, C5H7O2"}, "face": "CoSi₂(111)", "about": "Part of a network of reactions for the thermal atomic layer deposition of CoSi2 on itself. The slab was cut from the crystal at rev-vdW-DF2's lattice (a = 5.349 Å), and is 10.7 Å thick, with its lowest 50% of atoms held and Si outermost. In rev-vdW-DF2 it had the lowest surface energy of 18 endings of 9 low-index faces that aren't polar, each in its smallest cell, at chemical potentials midway between those of the film's equilibria with its two neighbouring solids. In rev-vdW-DF2's tests of this slab with Cl, CO and an adatom, a finer k-mesh than the energies' moved an energy of adsorption by up to 0.02 eV (1.6%), a wider cell (where the site was the same) by 0.01 eV (1.2%), and more held layers by 0.09 eV (7.5%), where the percentages are of those energies' mean size.", "method": "Plane-wave PAW DFT in our DFT code. rev-vdW-DF2 made the structures and vibrations, from starts that learned potentials proposed, and r²SCAN+rVV10, optB88-vdW and RPBE are single points on those structures. optB88-vdW is close kin to rev-vdW-DF2, so their agreement shows little. RPBE has no dispersion, so it binds large fragments too weakly, to the slab and to each other. A star marks what is adsorbed. Energies are electronic, with no zero-point energy unless they say so. PET-MAD ran with D3 dispersion. The slab is Co48Si96, with its lowest 72 atoms held, in a cell of 1.49 nm² by 30 Å, with a dipole correction. Its k-mesh is 2×2 shifted for structures and 3×3 shifted for energies, which are extrapolated from a Gaussian smearing of 0.2 eV. Each energy had a search for lower electronic states. rev-vdW-DF2's also tested for a magnet, and the other methods have spin only where it found one. In a bond or a structure the slab's atoms are marked (s) and the layer's (l), and z is from the slab's highest atom under the layer alone. Atoms count as bonded within 1.22 times the sum of their covalent radii plus 0.1 Å, and hollows of different stacking aren't told apart. Wavenumbers are with the slab held still, so by the reduced mass the stretch of a bond to one of its atoms is too low, by up to about half where that atom is much the lighter. The layer is held still too, so the stretch of a heavy atom's bond to one of its light atoms can be several times too low. The layer's copies are spectators, and whatever the equation names is added to them. Every structure has that same count, which stay whole on the slab but are arranged anew, and its energy is taken against the layer alone, as its own search arranged it, which needn't be the lowest way. What is added can squeeze the spectators into the rest of a small cell, which can cost more than on a wide face at this coverage. Only a metal atom that is added, bare or in a complex, may bond to spectators, and not if one of its ligands is their like. Any other bond to one counts as another species, and so as another step. Whether such a layer would form, or last at a process's temperature, isn't tested here.", "the_layer_alone_in_rev-vdW-DF2": {"copies_by_their_bonds": {"O to 1 Si (×2)": 5}}, "known_errors": ["Against 9 binding energies of H, O and small molecules on Ru, Rh and Ir, derived from measurements, the mean absolute error was 0.33 eV (29% of the mean size) in rev-vdW-DF2, 0.49 (43%) in r²SCAN+rVV10, 0.33 (29%) in optB88-vdW and 0.29 (25%) in RPBE. In rev-vdW-DF2, all of them were too strong. RPBE's error is mostly that of NH₃ and two alkanes, which it binds too weakly or not at all. In rev-vdW-DF2, 7 differences between them of over 0.2 eV (0.61 on average) were 25% off, and 100% had the right sign. So rev-vdW-DF2 missed our pass mark (0.2 eV and 25%, with differences under 50% off and 85% right in sign). Trends between faces are barely tested. No measured case had a halogen, a precursor or a large ligand, or was on Mo or a compound.", "That check is of clean faces. Among spectators only two values were checked, water's binding among O on Ru and CO's barrier to burning among O on Rh (with 0.44 of a layer, against the measured 0.5), and the mean absolute error was 0.18 eV (20% of the mean size) in rev-vdW-DF2, 0.33 (37%) in r²SCAN+rVV10, 0.18 (21%) in optB88-vdW and 0.27 (30%) in RPBE. These are too few for a pass.", "A lower arrangement may exist. A fragment that is no step's reactant has seldom had such a start.", "Of 161 random states and tops on covered faces, a search twice as long from another seed found one lower by over 0.1 eV for 29 (18%), by 1.12 eV at most, and only a higher one for 25. It found one for 1 of the 2 that had none.", "In 14 random cases with no spin in the narrower cells, VASP's r²SCAN+rVV10 gave the saddles' heights over their two ends within 0.008 eV of this program's on average (1.0% of their mean size), and 0.04 eV at worst."], "search": "The learned potential PET-MAD relaxed 68 starts, and then 32 changes to the lowest. Some were set aside, as it bonded to a spectator (3 starts); a spectator rose out of contact with the slab (2 starts). Another learned potential relaxed the lowest again. DFT relaxed 4 of the proposed structures.", "reaction": "CH4(g) + SiH4(g) → SiH2CH3* + 1.5 H2(g)", "its_energy_eV": {"covered": {"r²SCAN+rVV10": -1.05, "optB88-vdW": 0.36, "RPBE": 1.87, "signs": "differ"}, "clean": {"rev-vdW-DF2": -0.63, "r²SCAN+rVV10": -0.75, "optB88-vdW": -0.58, "RPBE": 0.01}}, "rise_from_the_clean_face_eV": {"rev-vdW-DF2": 0.67, "r²SCAN+rVV10": -0.31, "optB88-vdW": 0.93, "RPBE": 1.86, "range": "2.17 eV, 230% of their mean size (1.24 eV without RPBE)", "signs": "differ"}, "in_rev-vdW-DF2": {"bonded": "Si to 1 Si", "bonded_on_the_clean_face": "Si to 1 Co and 1 Si", "bonds_to_the_slab_Å": {"Si5–Si(s)": [2.31]}, "own_bonds_Å": {"C1–H2": 1.09, "C1–H3": 1.09, "C1–H4": 1.1, "C1–Si5": 1.88, "Si5–H6": 1.49, "Si5–H7": 1.48}, "bader_charge_e": -0.07, "bader_charges_e": {"C1": -0.7, "H2": 0.02, "H3": 0.02, "H4": -0.03, "Si5": 1.95, "H6": -0.68, "H7": -0.66}, "work_function_eV": {"the_layer_alone": 2.62, "with_it": 2.71}, "wavenumbers_cm-1": "110 136 158 178 297 304 443 621 660 704 828 868 921 1210 1403 1440 2207 2274 2944 3055 3097", "to_the_nearest_spectators_Å": ["H2–H(l) 2.00", "H6–H(l) 2.13", "H3–H(l) 2.14"], "structure_Å": "C1 0.00 0.00 3.31; H2 -0.93 -0.57 3.34; H3 0.80 -0.68 3.01; H4 0.21 0.38 4.33; Si5 -0.26 1.39 2.07; H6 0.62 2.53 2.46; H7 -1.64 1.85 2.30; Si(s) 0.06 1.04 -0.19; H(l) -1.70 -2.41 3.36; H(l) 2.38 3.09 3.52; H(l) 2.62 -0.72 4.14"}, "notes": ["Some of the clean face's values are from a cell of another width."], "notes_on_the_results": {"doubts": ["SiH2CH3*, with the layer, moves an atom of the slab by about 0.9 Å, so it doesn't simply lie on the face as that was cut."]}, "run_times": ["a search for a fragment's layers with the learned potential PET-MAD (270 atoms): 12,859 s on 16 vCPUs (AMD EPYC).", "anneals by molecular dynamics, and relaxations with a learned potential, and not DFT (214 atoms): 112 s on one shared H100.", "relaxations with a learned potential, and not DFT, 2 runs (214 to 221 atoms): 4 to 5 s each on one shared H100.", "rev-vdW-DF2 relaxation of a slab in our DFT code, 9 runs (214 to 221 atoms): 337 to 832 s each on 16 vCPUs (AMD EPYC, Intel Xeon).", "rev-vdW-DF2 single point on a slab in our DFT code, with a search for lower electronic states, 3 runs (214 to 221 atoms): 324 to 589 s each on 32 vCPUs (AMD EPYC).", "a search for a fragment's poses with the learned potential PET-MAD (151 atoms): 212 s on 16 vCPUs (AMD EPYC).", "a search for a fragment's poses among spectators with the learned potential PET-MAD (221 atoms): 1,502 s on 16 vCPUs (AMD EPYC).", "r²SCAN+rVV10 single point on a slab in our DFT code, with a search for lower electronic states, 2 runs (214 to 221 atoms): 203 to 353 s each on 32 vCPUs (AMD EPYC, Intel Xeon).", "optB88-vdW single point on a slab in our DFT code, with a search for lower electronic states, 2 runs (214 to 221 atoms): 65 to 72 s each on 32 vCPUs (AMD EPYC).", "RPBE single point on a slab in our DFT code, with a search for lower electronic states, 2 runs (214 to 221 atoms): 63 to 99 s each on 32 vCPUs (AMD EPYC).", "rev-vdW-DF2 single point on a slab in our DFT code, with a search for lower electronic states (214 atoms): 122 s on 16 vCPUs (Intel Xeon).", "rev-vdW-DF2 force constants of an adsorbate by finite differences in our DFT code, 2 runs (221 atoms): 1,798 to 2,362 s each on 16 vCPUs (Intel Xeon)."]}